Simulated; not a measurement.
{"formula": "Ba2AgZn2", "space_group": "Amm2", "property": "optical response and colour of a metal", "method": {"name": "r²SCAN", "program": "dft", "known_error": "In our tests on 21 metals, its reflectance near 633 nm missed the measured one by 4 percentage points in the median, but by 19 to 28 in copper, TiN and AuAl₂, and in an earlier test by 38 in VN."}, "notes": ["The spectrum is that of independent particles, without local fields or spin–orbit coupling. The free electrons' damping isn't calculated, but taken as 0.1 eV. The transitions between bands are smeared by 0.1 eV, and their lifetimes, which would smooth peaks and dips, are left out.", "A reflectance is a flat surface's at normal incidence, and the colour is that of its mirror reflection in daylight. They and ε are means over polarisations. The film is free-standing and has that mean ε, and the sunlight is AM1.5G. The sphere is far smaller than the wavelength, and a value for a range is a mean over photon energy. The dip is the lowest clear local minimum from 390 to 750 nm, and its place is only rough.", "r²SCAN puts the filled d bands of Ag too high, so any transitions from them begin too low, in a true metal by some tenths of an eV.", "The lowest plasmon is taken as the first energy at which ε₁ rises through zero with an ε₂ under 2, or under 5 if that zero is sharp. The strongest peak of energy loss can lie far higher. Over 8 eV ε₁ often grazes zero, so the plasmon can be many eV wide, and another zero could have counted. Its energy hasn't been tested against measurement."], "structure": {"cell": {"a": 4.324, "b": 4.478, "c": 16.026}, "sites": [["Ba", "2a", 0, 0, 0], ["Ba", "2a", 0, 0, 0.237], ["Ag", "2b", 0.5, 0, 0.413], ["Zn", "2b", 0.5, 0, 0.6175], ["Zn", "2b", 0.5, 0, 0.8256]], "relaxed_in": "r²SCAN", "starting_structure": "a calculated one from the Alexandria database"}, "values": {"unscreened_plasma_energy_of_free_electrons_eV": 3.88, "least_unscreened_plasma_energy_over_polarisations_eV": 3.47, "polarisation_of_plasmon_and_onset": "along b", "lowest_plasmon_eV": 8.08, "interband_onset_eV": null, "reflectance_percent": {"450 nm": 62, "550 nm": 60, "633 nm": 57, "650 nm": 57}, "permittivity_at_633_nm": {"ε1": -5.7, "ε2": 13}, "dip_in_reflectance": {"wavelength_nm": 630, "reflectance_percent": 57}, "interband_ε2": {"0.5 eV": 57, "0.75 eV": 46, "1 eV": 34, "1.25 eV": 24, "1.5 eV": 16, "2 eV": 13, "3 eV": 4.4, "5 eV": 3.1}, "plasmonic_quality_−ε1/ε2_at_633_nm": 0.46, "colour_CIELAB": {"L*": 82, "a*": -3, "b*": -1, "C*": 3}, "sunlight_absorbed_by_an_opaque_piece_percent": 35, "daylight_through_a_10_nm_film_percent": 35, "width_of_hyperbolic_range_eV": 0.0, "absorption_of_a_small_sphere_in_water_um2_per_um3": {"400 to 700 nm": 33, "700 to 1350 nm": 6.3}, "mean_interband_ε2_from_800_to_2500_nm": 35}, "ground_state": {"method": "r²SCAN", "program": "dft", "energy_above_hull_meV_per_atom": 66, "magnetic_order": "none"}, "notes_on_the_results": {"notes": ["The free electrons' plasma energy is 3.88 eV (3.9 along a, 4.2 along b and 3.5 along c). The plasmon is given for light polarised along b, where the crystal conducts best. With the transitions between bands, the lowest plasmon lies at 8.08 eV, where that polarisation's ε₁ rises through zero and ε₂, with the free electrons' part, is 1.2.", "For light polarised along b, the ε₂ of the transitions between bands is already over 1 at 0.3 eV, the lowest energy that is looked at, so no onset is given. A clear window, in which it stays under 1 just above the plasmon, is looked for only where the plasmon lies under 5 eV.", "At 633 nm, depending on the polarisation, it reflects 55% along a, 62% along b and 54% along c, a contrast of 8 points.", "The absorption of a small sphere of it in water has no strong, clear peak between 0.5 and 5 eV, but rises to 99 μm² per μm³ by 5 eV. The sphere's plasmon needs ε₁ near −3.5 and a small ε₂.", "From 4.66 eV to 4.75 eV, ε₁ is negative for one polarisation and positive for another. But to count as hyperbolic it has to be larger in size than ε₂ in both, and no such range is 0.05 eV wide. Within that stretch it comes nearest at 4.72 eV, where ε is 0.03 + 3.7i along a, −1.2 + 3.0i along b and −1.7 + 2.7i along c.", "The remaining notes are on the crystal's structure and ground state.", "Another structure of this formula, one from Alexandria in space group C2/m, lies 31 meV per atom below the crystal."]}, "run_times": {"this_property": ["r²SCAN single point with independent-particle optics (5 atoms, 400 k-points, 100-point k-mesh for the optics, 87 bands, k·p interpolation between the k-points): 1.7 min on 4 vCPUs (Intel Xeon)."]}}